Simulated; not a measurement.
{"formula": "Au6Zn5Al", "space_group": "C2/m", "property": "optical response and colour of a metal", "method": {"name": "r²SCAN", "program": "dft", "known_error": "In our tests on 21 metals, its reflectance near 633 nm missed the measured one by 4 percentage points in the median, but by 19 to 28 in copper, TiN and AuAl₂, and in an earlier test by 38 in VN."}, "notes": ["The spectrum is that of independent particles, without local fields or spin–orbit coupling. The free electrons' damping isn't calculated, but taken as 0.1 eV. The transitions between bands are smeared by 0.1 eV, and their lifetimes, which would smooth peaks and dips, are left out.", "A reflectance is a flat surface's at normal incidence, and the colour is that of its mirror reflection in daylight. They and ε are means over polarisations. The film is free-standing and has that mean ε, and the sunlight is AM1.5G. The sphere is far smaller than the wavelength, and a value for a range is a mean over photon energy. The dip is the lowest clear local minimum from 390 to 750 nm, and its place is only rough.", "r²SCAN puts the filled d bands of Au too high, so any transitions from them begin too low, in a true metal by some tenths of an eV.", "The lowest plasmon is taken as the first energy at which ε₁ rises through zero with an ε₂ under 2, or under 5 if that zero is sharp."], "structure": {"cell": {"a": 14.111, "b": 6.236, "c": 4.496, "beta": 108.02}, "sites": [["Au", "4g", 0, 0.2548, 0], ["Au", "8j", 0.1634, 0.2524, 0.6275], ["Zn", "2c", 0, 0, 0.5], ["Zn", "4i", 0.1676, 0, 0.1318], ["Zn", "4i", 0.3284, 0, 0.8654], ["Al", "2d", 0, 0.5, 0.5]], "relaxed_in": "r²SCAN", "starting_structure": "a calculated one from the Alexandria database"}, "values": {"unscreened_plasma_energy_of_free_electrons_eV": 8.54, "least_unscreened_plasma_energy_over_polarisations_eV": 8.21, "polarisation_of_plasmon_and_onset": "none, as they are those of the mean ε", "lowest_plasmon_eV": null, "interband_onset_eV": null, "reflectance_percent": {"450 nm": 71, "550 nm": 69, "633 nm": 69, "650 nm": 69}, "permittivity_at_633_nm": {"ε1": -14, "ε2": 20}, "dip_in_reflectance": {"wavelength_nm": 580, "reflectance_percent": 69}, "interband_ε2": {"0.5 eV": 52, "0.75 eV": 25, "1 eV": 17, "1.25 eV": 11, "1.5 eV": 11, "2 eV": 19, "3 eV": 9.3, "5 eV": 3.3}, "plasmonic_quality_−ε1/ε2_at_633_nm": 0.7, "colour_CIELAB": {"L*": 87, "a*": 0, "b*": -2, "C*": 2}, "sunlight_absorbed_by_an_opaque_piece_percent": 21, "daylight_through_a_10_nm_film_percent": 20, "width_of_hyperbolic_range_eV": 0.0, "absorption_of_a_small_sphere_in_water_um2_per_um3": {"400 to 700 nm": 12, "700 to 1350 nm": 2.8}, "mean_interband_ε2_from_800_to_2500_nm": 20}, "ground_state": {"method": "r²SCAN", "program": "dft", "energy_above_hull_meV_per_atom": 20, "magnetic_order": "none"}, "notes_on_the_results": {"notes": ["The free electrons' plasma energy is 8.54 eV (8.7 along c, 8.7 along b and 8.2 perpendicular to the bc plane). The mean ε₁ first rises through zero at 5.93 eV, but with an ε₂ of 3.3 that is too damped to count as a plasmon. With such a loss a zero counts only if its width is under a fifth of its energy, and this one's width is 5.65 eV. The mean ε has no plasmon up to 22 eV.", "Up to 8 eV, the mean ε₂ of the transitions between bands has a local peak of 19 at 2.0 eV. It is already over 1 at 0.3 eV, the lowest energy that is looked at, so no onset is given.", "At 633 nm, depending on the polarisation, the reflectance runs from 68 to 70%, a contrast of 2 points.", "Between 0.5 and 5 eV, a small sphere of it in water absorbs with its most prominent peak at 4.36 eV, where its cross-section for each volume is 140 μm² per μm³ and ε is −3.2 + 3.2i. The sphere's plasmon needs ε₁ near −3.5 and a small ε₂.", "From 5.90 eV to 5.97 eV, ε₁ is negative for one polarisation and positive for another. But to count as hyperbolic it has to be larger in size than ε₂ in both, and no such range is 0.05 eV wide. Within that stretch it comes nearest at 5.93 eV, where ε is −0.05 + 3.3i at 38° from a and 0.05 + 3.3i along b."]}, "run_times": {"this_property": ["r²SCAN single point with independent-particle optics (12 atoms, 320 k-points, 160-point k-mesh for the optics, 148 bands, k·p interpolation between the k-points): 56 s on 16 vCPUs (AMD EPYC)."]}}